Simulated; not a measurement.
{"formula": "Sr(SCN)2", "space_group": "C2/c", "property": "Seebeck coefficient against doping and temperature", "of": {"carriers": "holes"}, "method": {"name": "Boltzmann equation at a constant relaxation time, on r²SCAN's bands with spin–orbit coupling", "program": "The DFT code and BoltzTraP2 26.3.1", "known_error": "In our only tests with gaps over 1 eV in r²SCAN, on three oxides and TiCoSb, whose gaps reach 2.2 eV, it fell short of all 14 measured coefficients, typically by a third."}, "notes": ["BoltzTraP2 interpolated the bands from 329 k-points that symmetry leaves distinct, and misses further points near the edges by about 2 meV.", "Each mass is that of one parabolic band with as many holes and the same conductivity or Seebeck coefficient.", "The values without an axis are for grains of all orientations side by side. In so low a symmetry the axes are the conductivity's principal ones, which are found anew at each doping and temperature.", "While one sign of carrier conducts, the coefficient depends on how the relaxation time changes with energy, and not on its length. The second set of values has scattering in proportion to the density of states, which in doped crystals missed measurements by more, nearly always falling short, and sometimes had the wrong sign.", "Doping only moves the Fermi level in the static crystal's bands, which is crude at 10²¹ per cm³. Phonon drag and polarons are left out, and whether the crystal can be so doped or so heated isn't calculated.", "The remaining notes are on the crystal's structure and ground state.", "The gap in r²SCAN is typically 20 to 30% too narrow, by our tests."], "caution": "Some of these results are doubtful; see the notes after them.", "values": {"net_doping_per_cm3": [1e+18, 1e+19, 1e+20, 1e+21], "seebeck_coefficient_microvolt_per_K": {"300 K": [668, 470, 273, 95], "600 K": [745, 547, 350, 159], "900 K": [792, 594, 396, 202]}, "seebeck_coefficient_with_scattering_by_density_of_states_microvolt_per_K": {"300 K": [623, 425, 228, 46], "600 K": [697, 499, 301, 110], "900 K": [747, 549, 351, 157]}, "seebeck_coefficient_by_axis_microvolt_per_K": {"best conducting": {"300 K": [671, 472, 276, 98], "600 K": [745, 547, 349, 157], "900 K": [784, 586, 388, 191]}, "second": {"300 K": [660, 462, 265, 83], "600 K": [736, 538, 340, 151], "900 K": [794, 596, 398, 208]}, "third": {"300 K": [701, 502, 307, 142], "600 K": [808, 610, 413, 225], "900 K": [851, 653, 455, 259]}}, "conductivity_over_relaxation_time_1e18_per_ohm_m_s": {"300 K": [0.014, 0.14, 1.3, 11], "600 K": [0.009, 0.09, 0.88, 7.5], "900 K": [0.0063, 0.063, 0.62, 5.5]}, "conductivity_over_relaxation_time_by_axis_1e18_per_ohm_m_s": {"best conducting": {"300 K": [0.024, 0.24, 2.4, 19], "600 K": [0.016, 0.16, 1.6, 14], "900 K": [0.011, 0.11, 1.1, 9.8]}, "second": {"300 K": [0.015, 0.15, 1.5, 11], "600 K": [0.0092, 0.092, 0.9, 7.3], "900 K": [0.0063, 0.063, 0.62, 5.4]}, "third": {"300 K": [0.0015, 0.015, 0.15, 1.4], "600 K": [0.0015, 0.015, 0.15, 1.4], "900 K": [0.0014, 0.014, 0.14, 1.3]}}, "fermi_level_below_the_valence_band_top_eV": {"300 K": [-0.14, -0.08, -0.02, 0.07], "600 K": [-0.35, -0.23, -0.11, 0.03], "900 K": [-0.58, -0.4, -0.22, -0.03]}, "conductivity_mass_in_electron_masses": {"300 K": [2.1, 2.1, 2.1, 2.7], "600 K": [3.1, 3.1, 3.2, 3.8], "900 K": [4.5, 4.5, 4.6, 5.1]}, "seebeck_mass_in_electron_masses": {"300 K": [3.9, 3.9, 3.8, 3.4], "600 K": [3.5, 3.5, 3.5, 3.3], "900 K": [3.4, 3.4, 3.4, 3.3]}, "highest_power_factor_over_relaxation_time_1e10_W_per_m_K2_s": {"300 K": 13, "600 K": 19, "900 K": 22}, "doping_at_that_power_factor_per_cm3": {"300 K": 3e+20, "600 K": 7e+20, "900 K": 1e+21}, "seebeck_coefficient_at_that_power_factor_microvolt_per_K": {"300 K": 172, "600 K": 183, "900 K": 202}, "gap_of_these_bands_eV": 4.24}, "structure": {"cell": {"a": 10.012, "b": 6.613, "c": 8.127, "beta": 90.42}, "sites": [["Sr", "4e", 0, 0.095, 0.25], ["C", "8f", 0.1182, 0.3594, 0.8957], ["N", "8f", 0.0592, 0.2187, 0.9467], ["S", "8f", 0.2012, 0.4502, 0.3228]], "relaxed_in": "r²SCAN", "starting_structure": "a measured one from the Crystallography Open Database"}, "ground_state": {"method": "r²SCAN", "program": "dft", "energy_above_hull_meV_per_atom": 144, "magnetic_order": "none"}, "notes_on_the_results": {"notes": ["The bands have a gap of 4.24 eV, against a gap of 4.24 eV without spin–orbit coupling.", "Within 0.3 eV of their top, the valence bands have maxima at the zone-boundary point k = (1, 0, 0) (one valley) and at a point near k = (0.72, 0.22, −0.38) (4 valleys, 0.28 eV lower). Here k is in the reciprocal axes of the conventional cell. Valleys with a barrier of under 15 meV between them count as one.", "The highest power factor is sought among the dopings of 10¹⁷ to 10²¹ per cm³ that give the coefficient the carriers' own sign, and leave the Fermi level within 0.5 eV of the gap. At 900 K it is still rising at one of those limits."]}, "run_times": {"this_property": ["r²SCAN+SOC single point with band energies, 3 runs (14 atoms, 45 k-points): from 15 s (bands at 31 k-points) to 61 s (bands at 288 k-points) on 16 vCPUs (AMD EPYC), summing to 96 s.", "BoltzTraP2, band interpolation and Boltzmann transport (14 atoms, 15 bands, 329 irreducible k-points): 5 s on 4 vCPUs (AMD EPYC).", "BoltzTraP2, band interpolation and search for valleys (14 atoms, 15 bands, 329 irreducible k-points): 3 s on 4 vCPUs (AMD EPYC).", "Together these used 26 vCPU-minutes."]}}